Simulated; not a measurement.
{"formula": "SrCu4Sb2", "space_group": "P4_2/mnm", "property": "relaxed structure and formation energy", "method": {"name": "r²SCAN", "program": "dft", "known_error": "On compounds other than oxides and halides in our tests, it missed measured formation enthalpies by 0.06 eV per atom and volumes by 1.6% on average. Its competing phases and elements may have used any of our builds. Put on one zero, their energies agreed within 0.13 meV per atom in nine of ten, but about one magnetic run in fifty ended in another state."}, "notes": ["The values with spin–orbit coupling rest on a further run, with no atom moved. All the others leave it out.", "The hull is built from a list of measured and predicted phases of these elements, in the same method. Most of those were relaxed by a learned potential and then loosely by DFT, which in a few left the potential's cell as it was.", "In our tests the cohesive energies of 22 transition metals missed by 0.4 eV per atom on average, and a compound carries its elements' errors in proportion.", "The states at the Fermi level are averaged over about 0.1 eV.", "The formation energy is relative to fcc Sr (ferromagnetic in r²SCAN, unlike the real metal; the moments lower that metal by about 8 meV per Sr atom), fcc Cu and rhombohedral Sb."], "structure": {"cell": {"a": 8.098, "c": 4.075}, "sites": [["Sr", "2a", 0, 0, 0], ["Cu", "8i", 0.1367, 0.5768, 0], ["Sb", "4f", 0.2772, 0.2772, 0]], "relaxed_in": "r²SCAN", "before_relaxation": {"source": "a guess, made by putting other elements into a known structure and scaling its cell", "space_group": "P4_2/mnm", "cell": {"a": 7.934, "c": 4.164}, "sites": [["Sr", "2a", 0, 0, 0], ["Cu", "8i", 0.1607, 0.5859, 0], ["Sb", "4f", 0.2828, 0.2828, 0]]}}, "values": {"formation_energy_eV_per_atom": -0.244, "energy_above_hull_meV_per_atom": 116, "cohesive_energy_eV_per_atom": 3.45, "band_gap_eV": 0.0, "states_at_fermi_level_per_eV_per_atom": 0.27, "unenhanced_sommerfeld_coefficient_mJ_per_K2_per_mol_of_atoms": 0.63, "density_g_per_cm3": 7.27, "volume_Å3_per_atom": 19.09, "magnetic_order": "none", "formation_energy_with_spin_orbit_eV_per_atom": -0.243, "band_gap_with_spin_orbit_eV": 0.0, "states_at_fermi_level_with_spin_orbit_per_eV_per_atom": 0.27, "dimensions_of_bonding": 3, "is_polar": false, "nearest_neighbours_Å": {"Cu–Cu": 2.54, "Cu–Sb": 2.68, "Sr–Sb": 3.18}, "neighbours": {"Sr": "6 Sb (2 at 3.18 and 4 at 3.26 Å) and 12 Cu (4 at 3.60 and 8 at 3.63 Å)", "Cu": "6 Cu (1 at 2.54, 4 at 2.72 and 1 at 3.28 Å), 3 Sb (1 at 2.68 and 2 at 2.70 Å) and 3 Sr (1 at 3.60 and 2 at 3.63 Å) [1 more Sb at 3.55 Å]", "Sb": "6 Cu (2 at 2.68 and 4 at 2.70 Å) and 3 Sr (1 at 3.18 and 2 at 3.26 Å)"}, "lowest_mixture_of_other_formulas": [{"formula": "SrCu2Sb2", "space_group": "P4/nmm", "share_of_atoms": 0.714, "formation_energy_eV_per_atom": -0.503, "structure_is_from": "the Materials Project"}, {"formula": "Cu", "share_of_atoms": 0.286}], "energy_above_that_mixture_meV_per_atom": 116}, "notes_on_the_results": {"notes": ["DFT reaches this structure both by itself and after a learned potential has taken the relaxation's first steps. No distortion of lower symmetry was looked for, except any that an order of spins or orbitals brings, so the crystal may be unstable against one.", "Another structure of this formula, one built by analogy with a form of SrAg₄Sb₂, in space group R-3m, lies 52 meV per atom below the crystal. That structure has a formation energy of −0.296 eV per atom and 19.4 Å³ per atom, and is listed with 7 atoms in its primitive cell. On its own mesh of k-points, that structure's gap is zero in r²SCAN.", "No lower state came from starting with parallel spins.", "Its electrons could fill whole bands, but these overlap the next by at least 1.09 eV."]}, "run_times": {"relaxation_and_ground_state": ["The learned potential PET-MAD, first guess at the structure, which DFT may not use (14 atoms): 14 s on 4 vCPUs (AMD EPYC).", "r²SCAN single point, 6 runs (14 atoms): from 16 s (108 k-points, light settings) to 41 s (350 k-points) on 4 vCPUs (Intel Xeon), summing to 2.7 min.", "r²SCAN relaxation (14 atoms, 160 k-points, 5 steps): 15 s on 16 vCPUs (Intel Xeon).", "r²SCAN relaxation (14 atoms, 72 k-points, 6 steps): 31 s on 4 vCPUs (Intel Xeon).", "r²SCAN single point with band energies (14 atoms, 160 k-points, bands at 103 k-points): 25 s on 16 vCPUs (Intel Xeon).", "r²SCAN single point with density of states (14 atoms, 64 k-points, 512-point k-mesh for the density of states): 34 s on 4 vCPUs (Intel Xeon).", "r²SCAN+SOC single point with density of states (14 atoms, 64 k-points, 512-point k-mesh for the density of states): 43 s on 16 vCPUs (AMD EPYC).", "Together these used 38 vCPU-minutes."]}}